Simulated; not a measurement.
{"formula": "RbAlSiO4", "space_group": "Pna2_1", "property": "Seebeck coefficient against doping and temperature", "of": {"carriers": "electrons"}, "method": {"name": "Boltzmann equation at a constant relaxation time, on HSE06's bands with spin–orbit coupling, as our own script fitted them to its levels and r²SCAN's", "program": "The DFT code and BoltzTraP2 26.3.1", "known_error": "In our only tests with gaps over 1 eV in r²SCAN, on three oxides and TiCoSb, whose gaps reach 2.2 eV, it fell short of all 14 measured coefficients, typically by a third. Our checks add no k-points between the lines that a note describes, so a value can occasionally be off by several times what they show, above all where many bands cross near an edge, as in a supercell."}, "notes": ["Each mass is that of one parabolic band with as many electrons and the same conductivity or Seebeck coefficient.", "The values without an axis are for grains of all orientations side by side.", "While one sign of carrier conducts, the coefficient depends on how the relaxation time changes with energy, and not on its length. The second set of values has scattering in proportion to the density of states, which in doped crystals missed measurements by more, nearly always falling short, and sometimes had the wrong sign.", "The highest power factor is sought among the dopings of 10¹⁷ to 10²¹ per cm³ that give the coefficient the carriers' own sign, and leave the Fermi level within 0.5 eV of the gap.", "Doping only moves the Fermi level in the static crystal's bands, which is crude at 10²¹ per cm³. Phonon drag and polarons are left out, and whether the crystal can be so doped or so heated isn't calculated.", "The remaining notes are on the crystal's structure and ground state.", "The gap in r²SCAN is typically 20 to 30% too narrow, by our tests."], "structure": {"cell": {"a": 8.756, "b": 9.209, "c": 5.324}, "sites": [["Rb", "4a", 0.0011, 0.2065, 0], ["Al", "4a", 0.1875, 0.5832, 0.0196], ["Si", "4a", 0.1934, 0.416, 0.52], ["O", "4a", 0.0097, 0.415, 0.5184], ["O", "4a", 0.2423, 0.9595, 0.743], ["O", "4a", 0.2429, 0.0337, 0.2237], ["O", "4a", 0.2476, 0.7564, 0.1024]], "relaxed_in": "r²SCAN", "starting_structure": "a calculated one from the Materials Project"}, "values": {"net_doping_per_cm3": [1e+18, 1e+19, 1e+20, 1e+21], "seebeck_coefficient_microvolt_per_K": {"300 K": [-394, -204, -64, null], "600 K": [-484, -288, -117, null], "900 K": [-537, -340, -158, null]}, "seebeck_coefficient_with_scattering_by_density_of_states_microvolt_per_K": {"300 K": [-349, -164, -42, null], "600 K": [-438, -244, -83, null], "900 K": [-489, -294, -117, null]}, "seebeck_coefficient_by_axis_microvolt_per_K": {"a": {"300 K": [-394, -204, -64, null], "600 K": [-484, -288, -116, null], "900 K": [-537, -340, -157, null]}, "b": {"300 K": [null, null, -64, null], "600 K": [null, null, -117, null], "900 K": [-537, -340, -158, null]}, "c": {"300 K": [null, -204, -63, null], "600 K": [-484, -288, -117, null], "900 K": [-537, -340, -158, null]}}, "conductivity_over_relaxation_time_1e18_per_ohm_m_s": {"300 K": [0.06, 0.6, 5.8, null], "600 K": [0.059, 0.59, 5.8, null], "900 K": [0.058, 0.58, 5.7, null]}, "conductivity_over_relaxation_time_by_axis_1e18_per_ohm_m_s": {"a": {"300 K": [0.059, 0.59, 5.7, null], "600 K": [0.058, 0.58, 5.6, null], "900 K": [0.057, 0.57, 5.5, null]}, "b": {"300 K": [null, null, 6.0, null], "600 K": [null, null, 5.9, null], "900 K": [0.059, 0.59, 5.8, null]}, "c": {"300 K": [null, 0.6, 5.8, null], "600 K": [0.059, 0.59, 5.8, null], "900 K": [0.058, 0.58, 5.7, null]}}, "fermi_level_above_the_conduction_band_bottom_eV": {"300 K": [-0.05, 0.02, 0.16, null], "600 K": [-0.16, -0.03, 0.15, null], "900 K": [-0.29, -0.11, 0.13, null]}, "conductivity_mass_in_electron_masses": {"300 K": [0.47, 0.47, 0.48, null], "600 K": [0.48, 0.48, 0.49, null], "900 K": [0.48, 0.49, 0.5, null]}, "seebeck_mass_in_electron_masses": {"300 K": [0.46, 0.46, 0.47, null], "600 K": [0.46, 0.46, 0.47, null], "900 K": [0.47, 0.47, 0.47, null]}, "highest_power_factor_over_relaxation_time_1e10_W_per_m_K2_s": {"300 K": 2.8, "600 K": 7.9, "900 K": 14}, "doping_at_that_power_factor_per_cm3": {"300 K": 3e+19, "600 K": 8e+19, "900 K": 1e+20}, "seebeck_coefficient_at_that_power_factor_microvolt_per_K": {"300 K": -130, "600 K": -131, "900 K": -134}, "gap_of_these_bands_eV": 6.25}, "ground_state": {"method": "r²SCAN", "program": "dft", "energy_above_hull_meV_per_atom": 0, "magnetic_order": "none"}, "notes_on_the_results": {"notes": ["The bands are r²SCAN's, corrected by a fit to HSE06's own levels at 36 k-points. Near the edges the fit misses a point that is left out of it by about 1 meV, on average.", "The bands have a gap of 6.25 eV, against a gap of 5.19 eV in r²SCAN with spin–orbit coupling.", "Within 0.3 eV of their bottom, the conduction bands have minima at Γ (one valley).", "The sums count the calculated bands' states within 1.2 eV of the band edges, with BoltzTraP2's limit on the Fermi function's argument (fd._FD_XMAX) set to 60. For the second set, our script finds the mean squared velocity at each energy in bins of 0.005 meV, on up to eight randomly shifted k-meshes.", "BoltzTraP2 interpolated the bands from 344 k-points that symmetry leaves distinct, and misses further points near the edges by about 1 meV. The crystal's lattice planes lie up to 9.2 Å apart, so each k-point near a band edge was put on a line of 12 across the zone, at right angles to those planes. As a check, the sums were repeated with lines of half as many, and with a Fourier series that is smoother from one line to the next, each time with other random shifts. That changes the given tables of Seebeck coefficients and conductivities by 5% or less, with a coefficient's size taken as at least 86 μV/K and at most 500. Any that it changes by over 5%, or doesn't give, is null, as is an axis's coefficient wherever its conductivity is. So is any mass or power factor that rests on one, or itself changes by over 10%, or whose best doping isn't settled.", "A Seebeck coefficient is also null where the Fermi level would lie over 0.5 eV beyond the gap, which wasn't calculated."]}, "run_times": {"this_property": ["r²SCAN+SOC single point with band energies, 5 runs (28 atoms, 24 k-points): from 24 s (bands at 6 k-points) to 80 s (bands at 53 k-points) on 16 vCPUs (AMD EPYC), summing to 4.8 min.", "Gaussian-process model of a hybrid's correction to the bands, 3 runs: 1 to 2 s each on 4 vCPUs (Intel Xeon), summing to 4 s.", "HSE06+SOC single point with band energies, 2 runs (28 atoms, 8 k-points, light settings): 2.3 min (bands at 12 k-points) and 3.0 min (bands at 18 k-points) on 32 vCPUs (AMD EPYC).", "r²SCAN+SOC single point with band energies, 3 runs (28 atoms, 24 k-points, bands at 73 k-points): 5.0 to 5.6 min each on 16 vCPUs (Intel Xeon), summing to 16 min.", "BoltzTraP2, band interpolation and Boltzmann transport, 3 runs (28 atoms, 28 bands): from 30 s to 34 s (both of those: 344 irreducible k-points) on 4 vCPUs (AMD EPYC), summing to 98 s.", "BoltzTraP2, band interpolation and search for valleys (28 atoms, 28 bands, 131 irreducible k-points): 3 s on 4 vCPUs (AMD EPYC).", "Together these used 8.4 vCPU-hours."]}}